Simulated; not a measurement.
{"formula": "CaNb2F11", "space_group": "Ibam", "property": "plasma frequency and Fermi velocity", "method": {"name": "r²SCAN", "program": "The DFT code and BoltzTraP2 26.3.1", "known_error": "In our tests on 28 metals, its plasma frequencies missed the measured ones by 13% in the median and were mostly too high, most of all in the magnets Fe and FeSn, at 1.7 and 2.6 times the measured."}, "notes": ["BoltzTraP2 interpolated the bands from 1718 irreducible k-points. The sums over the Fermi surface are at 300 K, without spin–orbit coupling. The plasma frequency is Drude's, unscreened. All electrons are taken to have one mean free path λ, which isn't calculated. Correlations that make electrons heavier are left out.", "These are the figures of the magnetic order that is given, and can change much with that order.", "The remaining notes are on the crystal's structure and ground state.", "Without a U, r²SCAN can turn an insulating oxide or halide with moments into a metal.", "r²SCAN can give a metal moments that are too large, or that the real one lacks, and can choose the wrong order."], "caution": "Some of these results are doubtful; see the notes after them.", "structure": {"cell": {"a": 7.649, "b": 9.839, "c": 10.565}, "sites": [["Ca", "4a", 0, 0, 0.25], ["Nb", "8j", 0.1352, 0.3191, 0], ["F", "4d", 0.5, 0, 0], ["F", "8j", 0.1323, 0.7163, 0], ["F", "16k", 0.0985, 0.1869, 0.134], ["F", "16k", 0.2402, 0.0756, 0.373]], "relaxed_in": "r²SCAN", "starting_structure": "a calculated one from the Alexandria database"}, "values": {"plasma_frequency_eV": 0.41, "rms_fermi_velocity_1e5_m_per_s": 1.23, "resistivity_times_mean_free_path_1e-16_ohm_m2": 378, "lowest_plasma_frequency_eV": 0.08, "highest_plasma_frequency_eV": 0.61, "resistivity_times_mean_free_path_along_best_axis_1e-16_ohm_m2": 178, "resistivity_times_mean_free_path_along_worst_axis_1e-16_ohm_m2": null, "spin_polarisation_of_current_percent": 100}, "ground_state": {"method": "r²SCAN", "program": "dft", "energy_above_hull_meV_per_atom": 15, "magnetic_order": "ferromagnetic", "kind_of_order_is_decided_in_this_method": false}, "notes_on_the_results": {"notes": ["The plasma frequency is 0.61 eV along b, 0.35 along a and 0.08 along c, with a root mean square of 0.41.", "The resistivity times λ is 178 × 10⁻¹⁶ Ω m² along b, 462 along a and 6700 along c, with a harmonic mean of 378. A product of over 999 isn't given as a value, since it is only rough, and the k-mesh's noise can make it far too low.", "The mean plasma frequency is 0.41 eV for the majority spin and 0.00 eV for the minority spin, which add in squares. In these sums the two spins have 0.06 and 0.00 states per eV and atom. With one relaxation time, the current's spin polarisation is 100%, in favour of the majority spin.", "A plasma frequency under 0.2 eV may be mostly the k-mesh's noise.", "In this method it has few carriers, whose number rests on a slight overlap of the bands, so these figures are only rough.", "The remaining notes are on the crystal's structure and ground state.", "The magnetic order is undecided, since the lowest states are too close to rank with confidence."]}, "run_times": {"this_property": ["r²SCAN single point with band energies, 9 runs (28 atoms, 256 k-points, spin-polarised): from 46 s (bands at 38 k-points) to 4.5 min (bands at 1,718 k-points) on 16 vCPUs (AMD EPYC), summing to 17 min.", "BoltzTraP2, band interpolation and Boltzmann transport, 5 runs (28 atoms, 6 bands): from 3 s (38 irreducible k-points) to 18 s (1,718 irreducible k-points) on 4 vCPUs (AMD EPYC), summing to 34 s.", "Together these used 4.5 vCPU-hours."]}}